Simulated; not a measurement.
{"formula": "Y3Pt2Ga4", "space_group": "C2/m", "property": "relaxed structure and formation energy", "method": {"name": "r²SCAN", "program": "dft", "known_error": "On alloys and other crystals with few anions or none in our tests, it missed measured formation enthalpies by 0.05 eV per atom and volumes by 1.5% on average. Its competing phases and elements may have used any of our builds. Put on one zero, their energies agreed within 0.13 meV per atom in nine of ten, but about one magnetic run in fifty ended in another state."}, "notes": ["A learned potential took the relaxation's first steps, and DFT finished it. No distortion of lower symmetry was looked for, except any that an order of spins or orbitals brings, so the crystal may be unstable against one.", "The values with spin–orbit coupling rest on a further run, with no atom moved. All the others leave it out.", "The hull is built from a list of measured and predicted phases of these elements, in the same method. Most of those were relaxed by a learned potential and then loosely by DFT, which in a few left the potential's cell as it was.", "In our tests the cohesive energies of 22 transition metals missed by 0.4 eV per atom on average, and a compound carries its elements' errors in proportion.", "The states at the Fermi level are averaged over about 0.1 eV.", "A label such as Y1 counts that element's sites, in the structure's order.", "The formation energy is relative to hcp Y (ferromagnetic in r²SCAN, unlike the real metal; the moments lower that metal by about 40 meV per Y atom), fcc Pt and α-Ga.", "Our list of phases has no other structure of this formula, so none was compared."], "structure": {"cell": {"a": 10.618, "b": 4.355, "c": 8.442, "beta": 112.46}, "sites": [["Y", "2a", 0, 0, 0], ["Y", "4i", 0.32, 0, 0.3574], ["Pt", "4i", 0.3995, 0, 0.7307], ["Ga", "4i", 0.019, 0, 0.3574], ["Ga", "4i", 0.2562, 0, 0.9159]], "relaxed_in": "r²SCAN", "before_relaxation": {"source": "a calculated one from the Alexandria database", "space_group": "C2/m", "cell": {"a": 10.659, "b": 4.391, "c": 8.506, "beta": 112.83}, "sites": [["Y", "2a", 0, 0, 0], ["Y", "4i", 0.3198, 0, 0.3567], ["Pt", "4i", 0.4003, 0, 0.7313], ["Ga", "4i", 0.0194, 0, 0.3577], ["Ga", "4i", 0.2574, 0, 0.9171]]}}, "values": {"formation_energy_eV_per_atom": -1.04, "energy_above_hull_meV_per_atom": 20, "cohesive_energy_eV_per_atom": 4.94, "band_gap_eV": 0.0, "states_at_fermi_level_per_eV_per_atom": 0.29, "unenhanced_sommerfeld_coefficient_mJ_per_K2_per_mol_of_atoms": 0.67, "density_g_per_cm3": 8.61, "volume_Å3_per_atom": 20.04, "magnetic_order": "none", "formation_energy_with_spin_orbit_eV_per_atom": -1.031, "band_gap_with_spin_orbit_eV": 0.0, "states_at_fermi_level_with_spin_orbit_per_eV_per_atom": 0.29, "dimensions_of_bonding": 3, "is_polar": false, "nearest_neighbours_Å": {"Pt–Ga": 2.56, "Y–Pt": 2.93, "Y–Ga": 2.95}, "neighbours": {"Y1": "8 Ga (2 at 2.95, 2 at 3.06 and 4 at 3.25 Å), 4 Pt at 3.03 Å and 2 Y at 3.58 Å", "Y2": "4 Pt (1 at 2.93, 2 at 3.07 and 1 at 3.33 Å), 8 Ga at 3.03 to 3.52 Å and 2 Y at 3.58 and 3.66 Å", "Pt": "3 Ga at 2.56 Å and 6 Y at 2.93 to 3.33 Å", "Ga1": "2 Pt at 2.56 Å, 2 Ga at 2.59 and 2.95 Å and 6 Y at 2.95 to 3.21 Å", "Ga2": "1 Pt at 2.56 Å, 3 Ga (2 at 2.63 and 1 at 2.95 Å) and 6 Y at 3.05 to 3.52 Å"}, "lowest_mixture_of_other_formulas": [{"formula": "YPtGa", "space_group": "Pnma", "share_of_atoms": 0.667, "formation_energy_eV_per_atom": -1.203, "structure_is_from": "the Materials Project"}, {"formula": "YGa2", "space_group": "P6/mmm", "share_of_atoms": 0.333, "formation_energy_eV_per_atom": -0.773, "structure_is_from": "the Materials Project"}], "energy_above_that_mixture_meV_per_atom": 20}, "notes_on_the_results": {"notes": ["The relaxed crystal is itself among the listed phases, one from Alexandria.", "No lower state came from starting with parallel spins."]}, "run_times": {"relaxation_and_ground_state": ["The learned potential PET-MAD, first guess at the structure, which DFT may not use (9 atoms): 12 s on 4 vCPUs (AMD EPYC).", "r²SCAN single point, 2 runs (9 atoms): 11 s (192 k-points, light settings) and 13 s (64 k-points, spin-polarised) on 4 vCPUs (AMD EPYC).", "r²SCAN single point, 3 runs (9 atoms): from 8 s (192 k-points, spin-polarised, light settings) to 11 s (576 k-points) on 16 vCPUs (AMD EPYC), summing to 27 s.", "r²SCAN relaxation (9 atoms, 240 k-points, 5 steps): 11 s on 16 vCPUs (AMD EPYC).", "r²SCAN single point with band energies (9 atoms, 240 k-points, bands at 369 k-points): 15 s on 16 vCPUs (AMD EPYC).", "r²SCAN single point with density of states (9 atoms, 98 k-points, 784-point k-mesh for the density of states): 11 s on 16 vCPUs (AMD EPYC).", "r²SCAN+SOC single point with density of states (9 atoms, 98 k-points, 784-point k-mesh for the density of states): 29 s on 16 vCPUs (AMD EPYC).", "Together these used 27 vCPU-minutes."]}}